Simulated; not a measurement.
{"formula": "La3Pd3Cu2", "space_group": "Cmcm", "property": "plasma frequency and Fermi velocity", "method": {"name": "r²SCAN", "program": "The DFT code and BoltzTraP2 26.3.1", "known_error": "In our tests on 28 metals, its plasma frequencies missed the measured ones by 13% in the median and were mostly too high, most of all in the magnets Fe and FeSn, at 1.7 and 2.6 times the measured."}, "notes": ["BoltzTraP2 interpolated the bands from 1930 irreducible k-points. The sums over the Fermi surface are at 300 K, without spin–orbit coupling. The plasma frequency is Drude's, unscreened. All electrons are taken to have one mean free path λ, which isn't calculated. Correlations that make electrons heavier are left out."], "structure": {"cell": {"a": 4.355, "b": 10.923, "c": 15.083}, "sites": [["La", "4c", 0, 0.12, 0.25], ["La", "8f", 0, 0.3938, 0.0977], ["Pd", "4c", 0, 0.8336, 0.25], ["Pd", "8f", 0, 0.1084, 0.0461], ["Cu", "8f", 0, 0.3045, 0.6075]], "relaxed_in": "r²SCAN", "starting_structure": "a calculated one from the Alexandria database"}, "values": {"plasma_frequency_eV": 2.24, "rms_fermi_velocity_1e5_m_per_s": 2.86, "resistivity_times_mean_free_path_1e-16_ohm_m2": 31.0, "lowest_plasma_frequency_eV": 1.79, "highest_plasma_frequency_eV": 2.7, "resistivity_times_mean_free_path_along_best_axis_1e-16_ohm_m2": 22.0, "resistivity_times_mean_free_path_along_worst_axis_1e-16_ohm_m2": 44.8}, "ground_state": {"method": "r²SCAN", "program": "dft", "energy_above_hull_meV_per_atom": 41, "magnetic_order": "none"}, "notes_on_the_results": {"notes": ["The plasma frequency is 2.70 eV along a, 2.13 along c and 1.79 along b, with a root mean square of 2.24. On their own k-mesh, these sums have 0.52 states per eV and atom at the Fermi level.", "The resistivity times λ is 22.0 × 10⁻¹⁶ Ω m² along a, 34.4 along c and 44.8 along b, with a harmonic mean of 31.0."]}, "run_times": {"this_property": ["r²SCAN single point with band energies, 12 runs (16 atoms, 180 k-points): from 27 s (bands at 60 k-points) to 3.2 min (bands at 320 k-points) on 16 vCPUs (AMD EPYC), summing to 15 min.", "BoltzTraP2, band interpolation and Boltzmann transport, 5 runs (16 atoms, 9 bands): from 2 s (60 irreducible k-points) to 19 s (1,930 irreducible k-points) on 4 vCPUs (Intel Xeon), summing to 30 s.", "Together these used 4.0 vCPU-hours."]}}